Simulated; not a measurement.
{"property": "binding of a point defect to a dislocation", "host": "GaAs", "host_structure": "zinc-blende", "dislocation": "90° Shockley partial", "burgers_vector": "1/6⟨112⟩, 2.31 Å long", "line": "⟨110⟩", "glide_plane": "{111}", "core": "Ga core", "form": "glide set, with the double-period reconstruction", "defect": "interstitial Ni", "series": ["Interstitials at the 90° Shockley partial (Ga core; double period) in GaAs, by defect", "Interstitial Ni at the dislocations of GaAs, by dislocation"], "definition": "The defect's energy in the perfect crystal less that at its best place found at the core, each over the same cell without it, so that a positive value means attraction. The defect is defined by the atoms added and removed, and may take any shape. The main value has the Fermi level at the middle of each method's own gap, and on each side the charge that HSE06 makes stable there, among those found. The cores' own bands keep their filling.", "cell": "A periodic cell of 576 atoms, 16.0 Å long along the line, has two straight dislocations of opposite sign, joined by a ribbon of intrinsic stacking fault. Each lies 20 Å from the nearest other, and the cell was strained to cancel its mean stress, except along the line. The two cores are chemically unlike, and can carry opposite charges, which shifts each one's electrostatic potential. One dislocation takes the defect.", "method": "Plane-wave PAW DFT in our DFT code, at 0 K, with no vibrations or spin–orbit coupling. Every run has a cutoff of 330 eV (the middle of its fade, and below the program's default for many elements), with our DFT code's larger frozen core for As, and Gaussian smearing of 0.01 eV. r²SCAN relaxed the structures, at its own lattice. The values in HSE06 and a dielectric-dependent r²SCAN hybrid (8.6% exact exchange, which is 1/ε∞ in r²SCAN) are single points on those. Each supercell's energy follows our DFT code's search for lower electronic states, magnetic ones included. The reference is a perfect supercell of 576 atoms with the same length along the line. Forces are under 0.02 eV/Å, at the k-point (¼, ¼, ¼). Charged cells have Kumagai and Oba's correction, with r²SCAN's static permittivity (a mean of 13.7), and the two cells are aligned by the potential at the atoms farthest from the cores. A charge counts only where our own test finds its carriers bound to the defect, and not spread through the cell or along a core. A carrier that only a hybrid's own relaxation would trap is missed.", "search": "At the core the learned potential PET-OMat made 96 relaxations, from unlike hollows and other places and from random leaps. At each charge of the main search another learned potential relaxed 76 starts. In 232 more in all, the interstitial had changed places with a near atom. DFT relaxed 21 structures: the lowest of those, and at other charges its own lowest and some with a bond opened. The perfect crystal was searched likewise, with 6 in DFT.", "known_errors": "This kind of calculation missed its small check against measurements. In Si, r²SCAN binds neutral O 44% and neutral B 90% more strongly than measured, and neutral Au 53% more weakly, though measurements average over sites. A weaker check of sites, mostly against images of nitride alloys, passed with 9 of 10: in eight cases in GaN, AlN and diamond (four from one experiment) r²SCAN puts the solute on the observed side of the core, as its size alone would, and in GaN it picks the dislocation that gathers more Al, but not the one that gathers more Mg. Binding energies in other hosts, and the charge levels, are unchecked. In 15 repeats, a cell with 1.8 times the atoms changed r²SCAN's binding by 0.025 eV (3%) on average, and by up to 0.08 eV (20%) for a charged dopant in GaAs. In 5, a longer line changed it by 0.016 eV (1%) on average. In 29 random cases, two searches from different seeds, one twice as wide and neither with exchanges of atoms, gave main values within 0.05 eV in 25. For a vacancy and an interstitial in SiC they differed by 0.6 and 0.7 eV (19 and 66%). In 6 cases the energy at some charge differed by over 0.1 eV, so the other charges and the levels are less sure. On 67 bindings in 14 semiconductors, r²SCAN in VASP differed by 0.024 eV (2%) on average, and at most by 0.18 eV (43%), for Cu in InP. That leaves out five in which VASP ended in another spin state, and those in which it gave no value. In 58 tests of r²SCAN, PBEsol and RPBE on small cells, these settings gave forces within 0.5% of those at 600 eV with the default cores.", "doubts": ["A charged defect's binding here includes the electrostatic potential of a charged line, which depends on the distance to the other core, and in a real crystal on its screening."], "charge": {"at_the_core": 1, "in_the_perfect_crystal": 0}, "binding_energy_eV": {"r²SCAN": 0.91, "HSE06": 1.11, "dielectric-dependent r²SCAN hybrid": 1.0}, "agreement": "All find attraction. They span 0.20 eV, or 20% of their mean size.", "second_code": {"about": "r²SCAN single points on the same structures and k-points, in VASP at 520 eV with its own PAW files and from the same starting moments, with the charge 0 on both sides.", "binding_eV": {"VASP": 0.64, "our DFT code": 0.63}}, "by_charge": {"+3": {"r²SCAN at the core": "3 Ga + 3 As at 2.31–2.63 Å, 1.0 μB, but not stable while the clean core is neutral, so the core itself may hold these carriers", "r²SCAN in the perfect crystal": "not calculated"}, "+2": {"r²SCAN at the core": "3 Ga + 3 As at 2.31–2.63 Å, 0.0 μB", "r²SCAN in the perfect crystal": "leaves holes in a band"}, "+1": {"r²SCAN at the core": "2 As + 4 Ga at 2.34–2.73 Å, 1.0 μB", "r²SCAN in the perfect crystal": "3 As + 3 Ga at 2.35–2.50 Å, 1.0 μB", "binding_eV": {"r²SCAN": 1.22, "HSE06": 1.19}}, "0": {"r²SCAN at the core": "3 Ga + 2 As at 2.29–2.41 Å, 0.0 μB", "r²SCAN in the perfect crystal": "3 As + 3 Ga at 2.39–2.43 Å, 0.0 μB", "binding_eV": {"r²SCAN": 0.63, "HSE06": 0.56}}, "−2": {"r²SCAN at the core": "changes the other dislocation's bonds, probably by passing carriers to it", "r²SCAN in the perfect crystal": "leaves electrons in a band"}}, "charge_levels": {"about": "Transitions between the charges that count, in eV above the perfect crystal's valence edge, so with no shallow, hydrogen-like ones. HSE06 has only the charges that r²SCAN makes stable in or near its gap, at the core or in the crystal. The core's are given only within the window in which the clean core stays neutral, as judged by the clean array's bands and by opening a bond to trap two carriers. Here it's narrowed by a deeper trap, which separate runs found by relaxing a guest's charged form without the guest.", "r²SCAN": {"crystal's_gap": 0.96, "in_the_perfect_crystal": {"+1/0": 0.17}, "window": [0.25, 0.82], "at_the_core": {"+2/+1": 0.5, "+1/0": 0.76}, "binding_eV_with_the_Fermi_level_at_the_window's_ends": [1.39, 0.63]}, "HSE06": {"crystal's_gap": 1.36, "in_the_perfect_crystal": {"+1/0": 0.6}, "window": [0.48, 1.19], "at_the_core": "none found", "binding_eV_with_the_Fermi_level_at_the_window's_ends": [1.21, 0.6]}}, "by_place": {"about": "r²SCAN's binding at each unlike place that it relaxed, with the charge 0 there and in the perfect crystal.", "columns": ["x from the core's middle (Å)", "y", "the clean site's volume (% over the crystal's)", "nearest atoms", "binding (eV)"], "rows": [[-1.2, -1.3, 3.6, "3 Ga + 2 As at 2.29–2.41 Å", 0.63], [0.6, 0.9, 0.2, "2 As + 3 Ga at 2.26–2.39 Å", 0.59], [-0.7, 0.9, -0.1, "2 As + 3 Ga at 2.26–2.40 Å", 0.56], [0.2, -1.5, 3.7, "3 As + 3 Ga at 2.34–2.72 Å", 0.51]]}, "structures_in_r²SCAN": {"about": "Of the main states. Atoms are given in Å from the guest, with z along the line, and at the core y normal to {111}. The crystal's nearest neighbours are 2.45 Å apart. An interstitial's clean site is the six nearest atoms of the clean cell. A Löwdin charge depends on its basis, and suits only a comparison of the two places.", "clean_core": {"period_ang": 8.02, "in_8.02_ang_of_line": {"rings_of_3_4_5_or_7_atoms": {"5": 4, "7": 8}, "atoms_without_their_four_usual_neighbours": {"Ga bonded to 3 As and 1 Ga": 4}}, "shortest_and_longest_bonds_ang": {"Ga–As": [2.4, 2.6], "Ga–Ga": [2.47, 2.47]}, "least_and_greatest_bond_angle_deg": [92, 136]}, "at_the_core": {"ang_from_the_core's_middle": 1.5, "side": "the extra half-plane's (compressed)", "clean_site's_Voronoi_volume_percent_over_the_crystal's": -0.1, "electron's_potential_energy_at_the_clean_site_over_the_far_atoms'_eV": 0.59, "nearest_atoms": "2 As + 4 Ga at 2.34–2.73 Å", "host_atoms_that_moved_over_0.3_bonds": 0, "Lowdin_charge_e": 0.63, "moment_added_to_the_cell_muB": 1.0, "guest's_Hirshfeld_moment_muB": 0.56, "charge_correction_eV": 0.05, "atoms": ["Ni 0.00 0.00 0.00", "As 1.61 -1.65 0.42", "As 0.77 1.77 -1.35", "Ga 0.30 -0.60 2.28", "Ga -2.12 -0.64 0.90", "Ga 1.45 -0.65 -2.01", "Ga -0.35 2.61 0.74", "As -2.63 1.78 0.75", "As 0.77 1.77 2.74", "As -3.23 -1.59 -1.12", "As -0.02 -1.63 -3.67", "Ga -2.31 -0.84 -3.23", "Ga 3.90 -0.79 0.81", "Ga 3.06 2.60 -1.24", "Ga 0.94 -4.04 0.69", "Ga -0.37 2.54 -3.37"]}, "in_the_perfect_crystal": {"nearest_atoms": "3 As + 3 Ga at 2.39–2.43 Å", "host_atoms_that_moved_over_0.3_bonds": 0, "Lowdin_charge_e": 0.48, "moment_added_to_the_cell_muB": 0.0, "relaxation_volume_from_the_cell's_pressure_ang3": 7.4, "atoms": ["Ni 0.00 0.00 0.00", "As -0.11 1.21 2.05", "As -0.11 1.21 -2.05", "As 1.07 -2.14 0.00", "Ga -1.34 2.02 0.00", "Ga -0.16 -1.31 -2.04", "Ga -0.16 -1.31 2.04", "As 3.33 1.18 0.00", "Ga 2.20 2.01 -2.02", "Ga 2.20 2.01 2.02", "Ga 3.37 -1.28 0.00", "Ga -3.60 -1.27 0.00", "As -3.64 1.18 0.00", "As -2.47 -2.11 -2.02", "As -2.47 -2.11 2.02"]}}, "run_times": ["r²SCAN relaxation of the host alone in the dipole's cell, with a search for lower electronic states, in our DFT code (576 atoms): 49 s on one H100.", "a search of a defect's sites and shapes, with the learned potential PET-OMat, 2 runs (576 atoms): 184 to 432 s each on 16 vCPUs (AMD EPYC, Intel Xeon).", "r²SCAN relaxation of the defect in the dipole's cell, with a search for lower electronic states, in our DFT code, 20 runs (577 atoms): 78 to 169 s each on one H200.", "r²SCAN relaxation of the defect in the dipole's cell, with a search for lower electronic states, in our DFT code (577 atoms): 107 s on one H100.", "relaxations with a learned potential, and not DFT, 15 runs (577 atoms): 6 to 21 s each on one shared H100.", "HSE06 single point of the defect in the dipole's cell, with a search for lower electronic states, in our DFT code, 4 runs (577 atoms): 151 to 329 s each on one H200.", "HSE06 single point of the host alone in the dipole's cell, with a search for lower electronic states, in our DFT code (576 atoms): 87 s on one H200.", "r²SCAN relaxation of carriers that the clean core traps, in the dipole's cell, with a search for lower electronic states, in our DFT code, 2 runs (576 atoms): 49 to 93 s each on one H200.", "HSE06 single point of carriers that the clean core traps, in the dipole's cell, with a search for lower electronic states, in our DFT code (576 atoms): 87 s on one H200.", "dielectric-dependent r²SCAN hybrid single point of the defect in the dipole's cell, with a search for lower electronic states, in our DFT code (577 atoms): 174 s on one H200.", "dielectric-dependent r²SCAN hybrid single point of the host alone in the dipole's cell, with a search for lower electronic states, in our DFT code (576 atoms): 120 s on one H200.", "r²SCAN relaxation of the host alone in the perfect supercell, with a search for lower electronic states, in our DFT code (576 atoms): 41 s on one H100.", "r²SCAN relaxation of the defect in the perfect supercell, with a search for lower electronic states, in our DFT code, 6 runs (577 atoms): 60 to 193 s each on one H200.", "HSE06 single point of the defect in the perfect supercell, with a search for lower electronic states, in our DFT code, 2 runs (577 atoms): 115 to 360 s each on one H200.", "HSE06 single point of the host alone in the perfect supercell, with a search for lower electronic states, in our DFT code (576 atoms): 87 s on one H200.", "dielectric-dependent r²SCAN hybrid single point of the defect in the perfect supercell, with a search for lower electronic states, in our DFT code (577 atoms): 143 s on one H200.", "dielectric-dependent r²SCAN hybrid single point of the host alone in the perfect supercell, with a search for lower electronic states, in our DFT code (576 atoms): 114 s on one H200."]}